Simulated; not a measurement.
{"property": "capture of carriers at a defect's level", "host": "wurtzite GaN", "formula": "GaN", "space_group": "P6_3mc", "defect": "Cd on a site of Ga next to Zn on a site of Ga", "symbol": "Cd_Ga–Zn_Ga", "level": "(-1/-2)", "series": ["Capture at the levels of Cd_Ga–Zn_Ga in wurtzite GaN", "Capture at the (-1/-2) level of Cd_Ga in wurtzite GaN, alone and with a neighbouring defect", "Capture at the (-1/-2) level of Zn_Ga in wurtzite GaN, alone and with a neighbouring defect"], "method": "Every value is calculated by DFT, and not measured, in our plane-wave PAW DFT code. Each is under its method's name: the screened hybrid HSE06; DD-r²SCAN, which is r²SCAN with a share of 1/ε∞ = 0.184 of unscreened exact exchange; the middle-range hybrid HISS; or plain r²SCAN, whose gap is too narrow. The cell has 156 sites, on r²SCAN's lattice, with one mean-value k-point and smooth cutoffs centred on 480 eV (HSE06 and HISS) and 510 eV (DD-r²SCAN and r²SCAN). Each charge's start came from a search of many sites, shapes and spins in r²SCAN and HSE06, on an earlier build. HSE06 relaxed those starts. To find two states that a downhill path joins, one charge's structure is then given the other charge and relaxed. Each method relaxed both states at those spins, and followed each along the line through the minima, with closed shells kept unpolarised. Lower electronic states were searched for at both minima's structures, and not at the other points. The points take a looser SCF tolerance than the default, which moved a test's energy by under 0.2 meV. Where the carrier leaves its orbital on the defect, the difference of the two curves is extended as a straight line. Levels have Kumagai and Oba's correction (Phys. Rev. B 89, 195205), and count from that method's own band edges. The ions beyond the cell are added, as a second vibration that a point charge displaces, to the relaxation energies, Huang–Rhys factors, light, barriers and cross-sections. Cross-sections follow Alkauskas, Yan and Van de Walle (Phys. Rev. B 90, 075202), on each method's anharmonic curves. All take HSE06's electron–phonon coupling with the bands within 26 meV of the edge, uncorrected for the cell's charge, and a point charge's Sommerfeld factor at HSE06's harmonic mean mass. That analysis is by our own code. There is no spin–orbit coupling, dispersion term, vibrational entropy or narrowing of the gap by vibrations.", "lab_check": {"result": "This kind missed most of the marks that were set before it was compared with measurements. Only its levels passed. The figures are HSE06's, mostly for Si, Ge and GaN, and no gate oxide or silicon nitride was checked.", "levels": "Passed in HSE06 and DD-r²SCAN, and missed in the other two. 55 of 57 were found, and missed by 0.13 eV on average (10% of the gap), and by up to 0.67. DD-r²SCAN's missed by 0.13, HISS's by 0.18 and r²SCAN's by 0.28. Differences within a host missed by 0.14 eV, which is 90% of their mean size, though those over 0.2 eV had the right sign in 93% of pairs. The only three in oxides (Ga₂O₃ and ZnO) were all about 0.4 eV too shallow (34 to 71% of their depth). HSE06's gaps of GaN and AlN are 8% too narrow, and the other hybrids' 5 to 16% too wide. Oxides' gaps may be further off.", "relaxation_energies": "Missed. 20 were too large by 0.17 eV on average (53% of the measured mean), as an offset and not a factor, and the other hybrids' were larger still. In GaN about 0.07 eV of that comes from how the measured ones are defined. Changes within a host were good to 28%, and those over 0.1 eV had the right sign in 96% of pairs. Ten phonon energies were 37% too low, largely as they leave out the ions beyond the cell.", "light": "Missed. All 16 energies were too low, by 0.45 eV on average (17%; DD-r²SCAN's missed by 12% and HISS's by 11%) and by up to 1.3 in ZnO, though changes over 0.2 eV within a host all had the right sign. Ten widths in GaN were within 11% on average, but their order was unreliable.", "cross_sections": "Missed badly. 30 of 44 got a value. The 16 that release under three times their relaxation energy were off by a median factor of 10, and by up to 10⁵. The other 14 were off by a median factor of about 6,000, and by up to 10¹⁰ or more, nearly all too low, as were all 7 at attractive centres.", "barriers": "Missed. The cross-sections' own had a value for only 11, which missed by 0.02 eV on average, or as much as their size. Of the 16 classical barriers on the curves, 8 were under 0.1 eV, and the rest were 0.12 to 2.3 eV. So a high barrier or a small cross-section here doesn't show that the real capture is slow."}, "known_error": "A random sample, of 69 levels of 25 defects, was repeated in HSE06 in a cell about twice as large, at one k-point. In gaps over 2 eV the levels moved by 0.3% of the gap on average, the relaxation energies by 1.5% of their mean and the barriers by 5% of theirs. In narrower gaps those were 1.3%, 7% and 27%, the last mostly in a few cases. Cross-sections typically moved under twofold, but at worst by over 10⁵ (in Ge). By the later, fuller set of those repeats, about one in nine distances between the minima, and one in seven Huang–Rhys factors, moved by 10% or more. Searching 26 crossings in all coordinates changed their barriers by about 20% of their mean, and lowered 5 by over 0.1 eV. In a small cell, VASP's HSE06 repeated 172 sums of the two relaxation energies to 0.3% of their mean in the wider gaps, and to 0.5% in the narrower. In one more it ended in another electronic state, and was 55% higher. A barrier that rests on an extended curve is rough. Searching 61 defects again, with three times the random moves, found a lower state at 7 of their 183 stable charges (4%).", "definitions": "Q is the mass-weighted distance along the straight line from the higher charge's minimum (x = 0) to the lower's (x = 1). A charge's relaxation energy is its energy at the other's structure above its own minimum. Its phonon energy is from the cell's curvature along Q about that minimum, and its Huang–Rhys factor counts the phonons in its relaxation. A barrier on the curves is the least classical energy at which the two states meet, with the carrier at its band's edge. Tunnelling or a crossing off the line can make a real activation energy far lower, and a repulsive centre's field adds to it. Marcus's is (released − λ)²/4λ, for the mean relaxation energy λ, where the two are within twofold. A capture is inverted if it releases more than the final charge's relaxation energy. Light's energies are vertical ones, between the level and that band's edge. They're given where they lie in the gap and both charges keep the carrier on the defect, and don't show that it glows. A width is at half height, for a Gaussian. It takes one vibration along the line for all those in the cell, and so is narrower than they would give wherever soft and stiff ones both take part. A cross-section is for direct capture by many phonons alone, into one final structure, and is the coefficient over √(3kT/m), with the density-of-states mass. It leaves out capture through excited or hydrogen-like states, other vibrations, Auger capture and light, so a real one can be far larger. The carrier is taken to be in its band, though many oxides trap holes by themselves. A host's atom between the sites, with an empty site beside it, has sometimes just swung aside by about 1 Å, with its bonds whole. A small v is a vacancy.", "notes_with_values_in_HSE06_unless_they_name_another_method": ["Some of these results are doubtful; see the notes after them."], "band_gap_eV": {"HSE06": 3.21, "DD-r²SCAN": 3.69, "HISS": 4.06, "r²SCAN": 2.36}, "level_above_valence_band_eV": {"HSE06": 1.26, "DD-r²SCAN": 1.53, "HISS": 1.58, "r²SCAN": 0.94}, "distance_between_the_minima_u½Å": {"HSE06": 1.31, "DD-r²SCAN": 1.39, "HISS": 1.64, "r²SCAN": 0.94}, "longest_move_of_an_atom_Å": {"HSE06": 0.07, "DD-r²SCAN": 0.07, "HISS": 0.09, "r²SCAN": 0.05}, "part_of_each_relaxation_energy_from_ions_beyond_the_cell_eV": 0.14, "states": [{"charge": -1, "net_spin_μB": 1, "structure_in_HSE06": "One Cd lies on a 4-fold site of Ga, with 4 N at 2.15 to 2.22 Å. One Zn lies on a 4-fold site of Ga, with 4 N at 2.00 to 2.02 Å. Those two atoms are 3.21 Å apart.", "relaxation_energy_eV": {"HSE06": 0.37, "DD-r²SCAN": 0.41, "HISS": 0.51, "r²SCAN": 0.27}, "phonon_energy_meV": {"HSE06": 34, "DD-r²SCAN": 34, "HISS": 34, "r²SCAN": 35}, "Huang_Rhys_factor": {"HSE06": 8.4, "DD-r²SCAN": 9.3, "HISS": 12.0, "r²SCAN": 5.2}}, {"charge": -2, "net_spin_μB": 0, "structure_in_HSE06": "One Cd lies on a 4-fold site of Ga, with 4 N at 2.14 to 2.20 Å. One Zn lies on a 4-fold site of Ga, with 4 N at 1.96 to 2.04 Å. Those two atoms are 3.18 Å apart.", "relaxation_energy_eV": {"HSE06": 0.44, "DD-r²SCAN": 0.48, "HISS": 0.6, "r²SCAN": 0.31}, "phonon_energy_meV": {"HSE06": 39, "DD-r²SCAN": 39, "HISS": 39, "r²SCAN": 40}, "Huang_Rhys_factor": {"HSE06": 9.3, "DD-r²SCAN": 10.0, "HISS": 13.0, "r²SCAN": 5.7}}], "electron_capture": {"reaction": "Cd_Ga–Zn_Ga(-1) + e⁻ → Cd_Ga–Zn_Ga(-2)", "centre": "repulsive", "energy_released_eV": {"HSE06": 1.95, "DD-r²SCAN": 2.16, "HISS": 2.48, "r²SCAN": 1.42}, "Marcus's_barrier_eV": {"HSE06": 1.46, "DD-r²SCAN": 1.67, "HISS": 1.66, "r²SCAN": 1.1}, "emitted_light_eV": {"HSE06": 1.51, "DD-r²SCAN": 1.68, "HISS": 1.88, "r²SCAN": 1.11}, "its_width_at_0_K_eV": {"HSE06": 0.38, "DD-r²SCAN": 0.39, "HISS": 0.42, "r²SCAN": 0.34}, "absorbed_light_that_frees_the_carrier_eV": {"HSE06": 2.32, "DD-r²SCAN": 2.57, "HISS": 2.99, "r²SCAN": 1.69}, "doubts_on_the_cross_section": "In HSE06 the capture releases over three times its relaxation energy, where one vibration gives far too little, and other routes usually take over.", "direct_multiphonon_cross_section_at_300_K_cm²": {"HSE06": "under 1e-24", "DD-r²SCAN": "under 1e-24", "HISS": "under 1e-24", "r²SCAN": "under 1e-24"}, "in_HSE06": {"coupling_eV_per_u½Å": 0.0007, "coupling_taken_at": "Cd_Ga–Zn_Ga(-2)", "Sommerfeld_factor_at_300_K": 0.034}}, "hole_capture": {"reaction": "Cd_Ga–Zn_Ga(-2) + h⁺ → Cd_Ga–Zn_Ga(-1)", "centre": "attractive", "energy_released_eV": {"HSE06": 1.26, "DD-r²SCAN": 1.53, "HISS": 1.58, "r²SCAN": 0.94}, "barrier_rests_on_an_extended_curve_in": "HSE06, DD-r²SCAN, HISS and r²SCAN", "Marcus's_barrier_eV": {"HSE06": 0.45, "DD-r²SCAN": 0.66, "HISS": 0.47, "r²SCAN": 0.37}, "emitted_light_eV": {"HSE06": 0.89, "DD-r²SCAN": 1.12, "HISS": 1.06, "r²SCAN": 0.67}, "its_width_at_0_K_eV": {"HSE06": 0.33, "DD-r²SCAN": 0.34, "HISS": 0.36, "r²SCAN": 0.31}, "absorbed_light_that_frees_the_carrier_eV": {"HSE06": 1.7, "DD-r²SCAN": 2.01, "HISS": 2.18, "r²SCAN": 1.25}, "doubts_on_the_cross_section": "In HSE06 the capture releases over three times its relaxation energy, where one vibration gives far too little, and other routes usually take over. An attractive centre often captures much faster through its hydrogen-like states.", "direct_multiphonon_cross_section_at_300_K_cm²": {"HSE06": 5e-17, "DD-r²SCAN": 6.2e-19, "HISS": 7.6e-18, "r²SCAN": 1e-15}, "its_range_among_the_hybrids_in_decades": 1.9, "in_HSE06": {"coupling_eV_per_u½Å": 0.084, "coupling_taken_at": "Cd_Ga–Zn_Ga(-1)", "Sommerfeld_factor_at_300_K": 23.0, "coefficient_at_300_K_cm³_per_s": 5e-10, "cross_section_cm²": {"150 K": 5e-17, "450 K": 8.5e-17}, "its_activation_energy_near_300_K_eV": 0.02}}, "agreement_between_methods": {"the_level_lies": {"in the gap's lower half": "HSE06, DD-r²SCAN, HISS and r²SCAN"}, "the_lower_barrier_on_the_curves_is": {"the hole's": "HSE06, HISS and r²SCAN", "the electron's": "DD-r²SCAN"}, "the_electron's_capture_is": {"inverted": "HSE06, DD-r²SCAN, HISS and r²SCAN"}, "the_hole's_capture_is": {"inverted": "HSE06, DD-r²SCAN, HISS and r²SCAN"}, "range_of_λ_among_the_hybrids_as_percent_of_its_mean": 32}, "atoms_in_HSE06": {"orbital_that_takes_the_carrier": "By Löwdin's projections at x = 0.5 and one k-point, which can make like atoms differ, it has 48% on N3 (mostly p), 11% on N4 (mostly p) and 8% on N7 (mostly p), and 3% on the half of the atoms that is furthest from the defect.", "bonds_and_near_distances_that_change_most_Å_from_-1_to_-2": ["N3–Cd1 2.222 → 2.142", "Ga3–N3 1.918 → 1.863", "N3–Ga2 1.909 → 1.855", "N3–Zn1 2.010 → 1.965", "Ga1–N4 1.927 → 1.891", "N5–Cd1 2.149 → 2.184"], "columns": "atom | place at x = 0, in Å from the defect's middle | move to x = 1, in Å | moments at x = 0 and 1, in μB | Bader charges likewise", "nearest_atoms": ["Cd1 | 1.61 0.00 0.00 | -0.03 -0.04 -0.02 | 0.07 0.00 | 1.03 1.00", "N1 | -1.57 1.88 -0.70 | 0.00 0.00 0.00 | 0.00 0.00 | -1.67 -1.68", "N2 | -1.57 -0.05 2.01 | 0.00 0.00 0.00 | 0.00 0.00 | -1.67 -1.68", "N3 | -0.14 -1.12 -0.79 | 0.02 0.02 0.02 | 0.52 0.00 | -1.33 -1.64", "N4 | -3.21 -1.01 -0.70 | -0.06 0.00 0.00 | 0.10 0.00 | -1.62 -1.68", "N5 | 1.60 2.01 -0.75 | 0.02 0.01 0.00 | 0.01 0.00 | -1.65 -1.66", "N6 | 1.60 -0.05 2.15 | 0.01 0.01 0.01 | 0.01 0.00 | -1.65 -1.67", "N7 | 3.34 -1.07 -0.74 | 0.05 0.00 0.00 | 0.07 0.00 | -1.62 -1.67", "Ga1 | -4.75 -0.05 -0.04 | -0.02 -0.01 0.00 | 0.01 0.00 | 1.68 1.68", "Ga2 | 0.00 -2.87 -0.03 | -0.01 0.06 -0.03 | 0.02 0.00 | 1.69 1.68", "Ga3 | 0.00 -0.98 -2.70 | 0.00 0.00 0.07 | 0.02 0.00 | 1.69 1.68"]}, "curves_in_HSE06": {"columns": "x | Q in u½Å | the cell's energy in eV above its own minimum, of Cd_Ga–Zn_Ga(-1) | of Cd_Ga–Zn_Ga(-2). Brackets mark a point that the curve leaves out, as one charge's electrons are changing their state there or before it, and a dash one that wasn't obtained.", "points": ["-3.39 | -4.43 | 2.591 | 5.078", "-2.47 | -3.23 | 1.394 | 3.281", "-1.61 | -2.10 | 0.598 | 1.913", "-0.78 | -1.02 | 0.140 | 0.915", "0.00 | 0.00 | 0.000 | 0.298", "0.25 | 0.33 | 0.014 | 0.169", "0.50 | 0.65 | 0.058 | 0.076", "0.75 | 0.98 | 0.130 | 0.019", "1.00 | 1.31 | 0.230 | 0.000", "1.68 | 2.19 | 0.638 | 0.145", "2.37 | 3.10 | (1.265) | 0.610", "3.06 | 4.00 | – | 1.411", "3.77 | 4.92 | – | 2.613"]}, "host_crystal": {"primitive_cell_Å": ["3.1839 0.0000 0.0000", "-1.5920 2.7574 0.0000", "0.0000 0.0000 5.1846"], "supercell_matrix": [[3, -1, 1], [-2, -3, 2], [1, -2, -2]], "nearest_image_Å": 12.6, "means_over_directions_in_r²SCAN": {"optical_permittivity": 5.43, "static_permittivity": 9.95, "mean_longitudinal_optical_phonon_meV": 91}, "masses_of_one_band_and_valley_in_HSE06": {"electron": {"density_of_states": 0.2, "harmonic_mean": 0.2}, "hole": {"density_of_states": 1.4, "harmonic_mean": 0.51}}}, "notes_on_the_results": {"notes_with_values_in_HSE06_unless_they_name_another_method": ["This Cd_Ga–Zn_Ga(-2) lies 0.02 eV above the lowest that was found at that charge. The level between the two charges' lowest states is at 1.24 eV from the valence band's edge.", "In the search for starts this pair at -2 lay above its separated parts at every Fermi level, so there it isn't bound, and would last only while they can't move."]}, "run_times": ["HSE06 relaxation and search for lower electronic states in our DFT code, 3 runs (156 atoms): 22 to 25 s each on one H100.", "HSE06 in our DFT code: both charges' relaxations, the points of both curves, and the searches for lower electronic states (156 atoms): 220 s on one H100.", "HSE06 relaxation of the perfect supercell, and band edges in the primitive cell, in our DFT code (156 atoms): 19 s on one H200.", "HSE06 electron–phonon couplings with the band edges in our DFT code (156 atoms): 138 s on one H100.", "DD-r²SCAN in our DFT code: both charges' relaxations, the points of both curves, and the searches for lower electronic states (156 atoms): 216 s on one H100.", "DD-r²SCAN relaxation of the perfect supercell, and band edges in the primitive cell, in our DFT code (156 atoms): 17 s on one H200.", "HISS in our DFT code: both charges' relaxations, the points of both curves, and the searches for lower electronic states (156 atoms): 256 s on one H100.", "HISS relaxation of the perfect supercell, and band edges in the primitive cell, in our DFT code (156 atoms): 28 s on one H200.", "r²SCAN in our DFT code: both charges' relaxations, the points of both curves, and the searches for lower electronic states (156 atoms): 879 s on 32 vCPUs (AMD EPYC 9755).", "r²SCAN relaxation of the perfect supercell, and band edges in the primitive cell, in our DFT code (156 atoms): 12 s on one H200."]}